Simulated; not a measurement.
{"formula": "Na3AgO2", "space_group": "Ibam", "property": "electric field gradients and quadrupole couplings", "method": {"name": "r²SCAN", "program": "dft", "known_error": "In our tests on 74 crystals, 83 quadrupole couplings of various elements lay typically 10% from the measured ones, and within 25% four times in five, though small ones can be far off."}, "notes": ["The gradients are for atoms at rest. Vzz is the tensor's principal value of largest size. A coupling is the size of eQVzz/h, for the isotope's tabulated quadrupole moment Q (Stone, IAEA, INDC(NDS)-0833, 2021). A site's number counts its element's sites in the structure's order.", "The remaining notes are on the crystal's structure and ground state.", "r²SCAN puts Cu's and Ag's filled d levels too high, so such a compound's gap is typically 0.8 to 1.5 eV too narrow, and can close."], "caution": "The crystal's structure or ground state is in some doubt; see the notes after the results.", "structure": {"cell": {"a": 5.432, "b": 10.843, "c": 5.882}, "sites": [["Na", "4a", 0, 0, 0.25], ["Na", "8g", 0, 0.2604, 0.25], ["Ag", "4d", 0.5, 0, 0], ["O", "8j", 0.2258, 0.1353, 0]], "relaxed_in": "r²SCAN", "starting_structure": "a measured one from the Crystallography Open Database"}, "values": {"sites": {"Na1": {"Vzz_1e21_V_per_m2": -0.179, "asymmetry": 0.02, "Vzz_axis": "along c", "isotope": "23Na", "quadrupole_coupling_size_MHz": 0.451, "highest_NQR_line_MHz": 0.226}, "Na2": {"Vzz_1e21_V_per_m2": -0.51, "asymmetry": 0.74, "Vzz_axis": "at 64° to its shortest bond (to O)", "isotope": "23Na", "quadrupole_coupling_size_MHz": 1.27, "highest_NQR_line_MHz": 0.692}, "Ag": {"Vzz_1e21_V_per_m2": -22.3, "asymmetry": 0.57}, "O": {"Vzz_1e21_V_per_m2": 7.39, "asymmetry": 0.07, "isotope": "17O", "quadrupole_coupling_size_MHz": 4.57, "highest_NQR_line_MHz": 1.37}}}, "ground_state": {"method": "r²SCAN", "program": "dft", "energy_above_hull_meV_per_atom": 0, "magnetic_order": "none"}, "notes_on_the_results": {"notes": ["The remaining notes are on the crystal's structure and ground state.", "Learned potentials relaxed some other structures of this formula and put them higher, and DFT didn't calculate them, so one may still be lower."]}, "run_times": {"this_property": ["r²SCAN single point with electric field gradients (12 atoms, 240 k-points): 12 s on 4 vCPUs (AMD EPYC)."]}}